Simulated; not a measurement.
{"formula": "Ba(BF4)F", "space_group": "Pmn2_1", "property": "band gap under pressure", "method": {"name": "r²SCAN, from cells of slightly less and more volume with the shape and atoms relaxed, at 0 K", "program": "our DFT code", "known_error": "In our tests of r²SCAN on nine mostly stiff crystals without moments, the gap's dE/d ln V was on average 1.0 eV from the measured one and its dE/dP 7 meV per GPa, though a soft crystal's error per GPa can be many times that."}, "notes": ["The remaining notes are on the crystal's structure and ground state.", "The gap of a halide in r²SCAN is typically 25 to 35% too narrow, by our tests."], "caution": "Some of these results are doubtful; see the notes after them.", "values": {"gap_slope_with_pressure_meV_per_GPa": 144, "gap_slope_with_log_volume_eV": -6.92, "least_direct_gap_slope_with_log_volume_eV": -7.32, "hydrostatic_bulk_modulus_GPa": 48.2}, "structure": {"cell": {"a": 4.984, "b": 8.501, "c": 4.483}, "sites": [["Ba", "2a", 0, 0.1609, 0], ["B", "2a", 0, 0.6393, 0.095], ["F", "2a", 0, 0.4857, -0.0013], ["F", "2a", 0, 0.6511, 0.4054], ["F", "2a", 0, 0.9826, 0.4974], ["F", "4b", 0.2286, 0.7204, 0.9887]], "relaxed_in": "r²SCAN", "starting_structure": "a calculated one, made by putting other elements into a structure from the Materials Project or the Crystallography Open Database and relaxing it with the learned potential PET-OMat"}, "ground_state": {"method": "r²SCAN", "program": "our DFT code", "energy_above_hull_meV_per_atom": 0, "band_gap_eV": 8.7, "magnetic_order": "none"}, "notes_on_the_results": {"notes": ["With 2% less and more volume (steps of 0.02 in ln V), and the shape and atoms relaxed, the pressure changes by +1.02 and −0.91 GPa, which is a bulk modulus of 48.2 GPa. Each 1% of volume changes a by 0.20%, b by 0.46% and c by 0.34%.", "The r²SCAN gap changes by +140 meV when squeezed and by −137 meV when stretched, so dE/d ln V is −6.92 eV and dE/dP is 143.6 meV per GPa.", "The least direct gap changes by +148 meV when squeezed and by −145 meV when stretched, so its dE/d ln V is −7.32 eV and its dE/dP is 152.0 meV per GPa.", "Its elastic constants didn't settle whether the structure is mechanically stable, and these results are for it with its symmetry kept.", "The remaining notes are on the crystal's structure and ground state.", "An estimate puts this formula's other structure higher. It rests on a stored DFT result in VASP's r²SCAN, shifted by a fit to the scale of our DFT code's r²SCAN. Only the shift depends on a structure that a learned potential relaxed."]}, "run_times": {"this_property": ["Our DFT code, r²SCAN relaxation in a fixed cell, 6 runs (14 atoms, 216 k-points): from 9 s (2 steps) to 22 s (5 steps) on 16 vCPUs (AMD EPYC), summing to 98 s.", "Our DFT code, r²SCAN single point with band energies, 3 runs (14 atoms, 48 k-points): from 27 s (bands at 48 k-points) to 30 s (bands at 58 k-points) on 4 vCPUs (AMD EPYC), summing to 84 s.", "Together these used 32 vCPU-minutes."]}}